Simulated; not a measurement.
{"formula": "Sr2NdTaO6", "space_group": "P2_1/c", "property": "point defect", "of": {"defect": "Li on Sr's site"}, "method": {"name": "HSE06 supercell at one k-point, with the atoms held where r²SCAN left them after a search in PBEsol, and corrected for its size", "program": "VASP 6.6.1, with our DFT code for the band gap and the permittivities, and pydefect 0.10.1 for the correction", "known_error": "Only two deep acceptors' levels were checked, which were 0.06 and 0.13 eV deeper than measured; it binds localised holes less deeply than our study in r²SCAN, by up to 2 eV in the widest gaps."}, "notes": ["Charges from +1 to −1 were calculated, in a supercell of 80 atoms whose images lie 11.7 Å apart. There, at one mean-value k-point, away from Γ, VASP relaxed nine defect structures with PBEsol, and then, with r²SCAN, the best at each charge that the defect held. A relaxation stops, often at its first step in the second functional, once it is predicted to gain under 4 meV more in the first or 8 meV in the second, and that gain is counted. One that runs out of steps may have up to 50 meV left. The size correction (after Kumagai and Oba) uses a static permittivity of 27 to 36 by axis.", "This Li has no valence electron left to give once the defect's charge is −1, so at +1 the further holes are on the host's atoms. Only the nearest neighbours are listed, so longer bonds may be left out.", "In such a compound of Ta, HSE06's gap may be too wide as well as too narrow, and the levels' depths err with it.", "The remaining notes are on the crystal's structure and ground state.", "Nd is calculated as trivalent, with its 4f electrons held in the core, so their moment and levels are left out. Its PAW file is pslibrary's, regenerated with an added f projector that was set by agreement with VASP.", "The gap in r²SCAN is usually too narrow, but the 4f levels that are left out, above all Pr's and Tb's, can really lie inside a wide gap, and make the real one narrower still.", "The ground state's values with spin–orbit coupling are our DFT code's without it, plus the changes that VASP finds in r²SCAN, since our DFT code can't add it with our PAW files that hold 4f electrons in the core."], "caution": "Some of these results are doubtful; see the notes after them.", "values": {"host_band_gap_eV": 5.27, "stable_charges": [1, -1], "transition_levels": [{"charges": "+1/-1", "above_valence_band_eV": 0.9, "below_conduction_band_eV": 4.38}]}, "structure": {"cell": {"a": 5.871, "b": 6.015, "c": 10.203, "beta": 124.82}, "sites": [["Sr", "4e", 0.2604, 0.0443, 0.7487], ["Nd", "2a", 0, 0, 0], ["Ta", "2d", 0.5, 0, 0.5], ["O", "4e", 0.1772, 0.0352, 0.2722], ["O", "4e", 0.2735, 0.6863, 0.0469], ["O", "4e", 0.3732, 0.2729, 0.555]], "relaxed_in": "r²SCAN", "starting_structure": "a measured one from the Crystallography Open Database"}, "ground_state": {"method": "r²SCAN", "program": "our DFT code", "energy_above_hull_meV_per_atom": 0, "magnetic_order_without_4f_moments": "none"}, "notes_on_the_results": {"notes": ["VASP then ran HSE06 on three of the defect's structures and on the perfect cell, with the atoms held. Those are the states that were stable in r²SCAN or might become so, and the hybrid hasn't tested any other charge. The valence-band top is the perfect cell's highest level, moved by r²SCAN's step from its k-point to the true top, and the gap of 5.3 eV is HSE06's by our DFT code. These values leave out spin–orbit coupling, which narrows the ground state's gap by 0.06 eV. The 4f electrons of Nd are held in the core, so any band edge, level or trapping that they would bring is left out.", "As the Fermi level rises through the gap, the defect's charge goes from +1 to −1. (+1/−1) lies 0.90 eV above the valence-band top and 4.38 eV below the conduction-band bottom. It takes more than one electron at once (negative U), and there the charge 0 lies 0.16 eV higher.", "Counting from the valence-band top, the study from r²SCAN's energies, in the same gap, has (+1/0) unsettled at 0.53 eV; (0/−1) at 1.05 eV. That study's energy at a charge of 0 isn't plain r²SCAN's, whose self-interaction tends to spread a carrier. The trapped hole's energy is taken from its orbital, as calculated in the same structure without that carrier.", "At a charge of −1, it has 4 O at 2.01 to 2.33 Å, where Sr had 8 O at 2.50 to 3.01 Å (of which 5 O are now 3.57 to 3.89 Å away), and lies 1.1 Å off the site. At a charge of +1, it has 4 O at 1.97 to 2.71 Å, where Sr had 8 O at 2.50 to 3.01 Å (of which 4 O are now 3.44 to 3.89 Å away), and lies 0.9 Å off the site, and 2 O atoms have moved 0.8 to 0.9 Å towards the defect's site, and two O have formed a bond of 1.51 Å.", "At a charge of +1, HSE06 leaves a force of 0.8 eV/Å, net of any in the perfect cell, on an atom, so that state might gain up to some tenths of an eV by relaxing. With self-interaction taken out, the study in r²SCAN traps a hole 1.05 eV from the valence-band top, at a charge of 0. Methods can differ by half an eV or more on such a carrier, even on one structure."]}, "run_times": {"this_property": ["Our DFT code, r²SCAN single point (20 atoms, 36 k-points): 9 s on 4 vCPUs (Intel Xeon 6975P-C).", "Our DFT code, HSE06 single point with band energies (20 atoms, 24 k-points, bands at 4 k-points): 97 s on 16 vCPUs (AMD EPYC).", "Our DFT code, r²SCAN single point with band energies (20 atoms, 64 k-points, bands at 4 k-points): 29 s on 4 vCPUs (AMD EPYC).", "Our DFT code, r²SCAN DFPT Γ-point phonons, permittivity and Born charges with their ground state (20 atoms, 36 k-points, 144-point k-mesh for the field's response in a reduced basis): 9.6 min on 16 vCPUs (AMD EPYC).", "pydefect, finite-size charge corrections, 20 runs: 2 s each on 4 vCPUs (AMD EPYC), summing to 40 s.", "Its runs, timed or not, include those on the perfect crystal, and the semilocal search for the defect's structures."]}}